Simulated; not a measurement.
{"formula": "La3MgN", "space_group": "Cmmm", "property": "optical response and colour of a metal", "method": {"name": "r²SCAN+rVV10", "program": "dft", "known_error": "In our tests on 21 metals, its reflectance near 633 nm missed the measured one by 4 percentage points in the median, but by 19 to 28 in copper, TiN and AuAl₂, and in an earlier test by 38 in VN."}, "notes": ["The spectrum is that of independent particles, without local fields or spin–orbit coupling. The free electrons' damping isn't calculated, but taken as 0.1 eV. The transitions between bands are smeared by 0.1 eV, and their lifetimes, which would smooth peaks and dips, are left out.", "A reflectance is a flat surface's at normal incidence, and the colour is that of its mirror reflection in daylight. They and ε are means over polarisations. The film is free-standing and has that mean ε, and the sunlight is AM1.5G. The sphere is far smaller than the wavelength, and a value for a range is a mean over photon energy.", "r²SCAN+rVV10 misplaces the f levels of La, so the transitions from or to them are unreliable.", "The lowest plasmon is taken as the first energy at which ε₁ rises through zero with an ε₂ under 2, or under 5 if that zero is sharp. The strongest peak of energy loss can lie far higher. Over 8 eV ε₁ often grazes zero, so the plasmon can be many eV wide, and another zero could have counted. Its energy hasn't been tested against measurement."], "values": {"unscreened_plasma_energy_of_free_electrons_eV": 2.93, "least_unscreened_plasma_energy_over_polarisations_eV": 2.47, "polarisation_of_plasmon_and_onset": "along c", "lowest_plasmon_eV": 10.92, "interband_onset_eV": null, "reflectance_percent": {"450 nm": 50, "550 nm": 56, "633 nm": 60, "650 nm": 61}, "permittivity_at_633_nm": {"ε1": -7.0, "ε2": 13}, "interband_ε2": {"0.5 eV": 62, "0.75 eV": 36, "1 eV": 27, "1.25 eV": 26, "1.5 eV": 23, "2 eV": 13, "3 eV": 6.2, "5 eV": 4.6}, "plasmonic_quality_−ε1/ε2_at_633_nm": 0.53, "colour_CIELAB": {"L*": 80, "a*": 1, "b*": 6, "C*": 6}, "sunlight_absorbed_by_an_opaque_piece_percent": 41, "daylight_through_a_10_nm_film_percent": 36, "width_of_hyperbolic_range_eV": 0.0, "absorption_of_a_small_sphere_in_water_um2_per_um3": {"400 to 700 nm": 29, "700 to 1350 nm": 5.9}, "mean_interband_ε2_from_800_to_2500_nm": 32}, "structure": {"cell": {"a": 7.361, "b": 14.421, "c": 5.193}, "sites": [["La", "4e", 0.25, 0.25, 0], ["La", "4g", 0.2378, 0, 0], ["La", "4j", 0, 0.133, 0.5], ["Mg", "4j", 0, 0.3831, 0.5], ["N", "4i", 0, 0.1279, 0]], "relaxed_in": "r²SCAN+rVV10", "starting_structure": "a calculated one from the Alexandria database"}, "ground_state": {"method": "r²SCAN+rVV10", "program": "dft", "energy_above_hull_meV_per_atom": 24, "magnetic_order": "none"}, "notes_on_the_results": {"notes": ["The free electrons' plasma energy is 2.93 eV (2.5 along a, 3.0 along b and 3.3 along c). The plasmon is given for light polarised along c, where the crystal conducts best. That polarisation's ε₁ first rises through zero at 1.03 eV, but with an ε₂ of 25 that is too damped to count as a plasmon. The lowest zero that is sharp, or has little loss, is the plasmon at 10.92 eV.", "For light polarised along c, the ε₂ of the transitions between bands is already over 1 at 0.3 eV, the lowest energy that is looked at, so no onset is given. A clear window, in which it stays under 1 just above the plasmon, is looked for only where the plasmon lies under 5 eV.", "At 633 nm, by axis, ε is −11 + 13i along a, −4.7 + 14i along b and −5.5 + 14i along c. Depending on the polarisation, it reflects 67% along a, 56% along b and 57% along c, a contrast of 12 points by the unrounded values.", "The absorption of a small sphere of it in water has no strong, clear peak between 0.5 and 5 eV, but rises to 89 μm² per μm³ by 5 eV. The sphere's plasmon needs ε₁ near −3.5 and a small ε₂.", "From 3.59 eV to 4.37 eV, ε₁ is negative for one polarisation and positive for another, and that is the widest of several such stretches. But to count as hyperbolic it has to be larger in size than ε₂ in both, and no such range is 0.05 eV wide. Within that stretch it comes nearest at 3.73 eV, where ε is −0.49 + 6.0i along a, −0.25 + 5.6i along b and 0.46 + 5.5i along c.", "The remaining notes are on the crystal's structure and ground state.", "The crystal lies 24 meV per atom above another structure of this formula, one from Alexandria in space group Pm-3m."]}, "run_times": {"this_property": ["r²SCAN+rVV10 single point with independent-particle optics (10 atoms, 252 k-points, 126-point k-mesh for the optics, 198 bands, k·p interpolation between the k-points): 64 s on 16 vCPUs (Intel Xeon)."]}}